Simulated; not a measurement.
{"formula": "RbGdS2", "space_group": "R-3m", "property": "magnetic ground state among collinear orders", "method": {"name": "r²SCAN+rVV10", "program": "dft", "known_error": "On compounds whose moments are Gd's in our tests, it told rightly whether a magnet has a net moment or is an antiferromagnet in 74 of 88, and gave a net moment to 14 of the 68 antiferromagnets. Its competing phases and elements may have used one too. Put on one zero, their energies agreed within 0.13 meV per atom in nine of ten, but about one magnetic run in fifty ended in another state."}, "notes": ["The moments are spins alone, and a site's is that within a sphere whose radius is about 0.4 of its atom's shortest bond.", "The gap in r²SCAN+rVV10 is typically 20 to 30% too narrow, by our tests.", "The nearest spins form triangles, whose three spins can't all be opposed. So a non-collinear order, which this search leaves out, may be lower."], "caution": "Some of these results are doubtful; see the notes after them.", "structure": {"cell": {"a": 4.091, "c": 22.829}, "sites": [["Rb", "3a", 0, 0, 0], ["Gd", "3b", 0, 0, 0.5], ["S", "6c", 0, 0, 0.2318]], "relaxed_in": "r²SCAN+rVV10", "starting_structure": "a measured one from the Crystallography Open Database"}, "values": {"magnetic_order": "antiferromagnetic", "kind_of_order_is_decided_in_this_method": true, "net_moment_μB_per_formula_unit": 0.0, "site_moments_μB": {"Gd": [6.97, -6.97]}, "list_of_orders": [{"order": "the ground state's order (spins opposed in 2/3 of the Gd–Gd pairs at 4.09 Å, 2/3 at 7.09 Å and 1/3 at 7.97 Å)", "energy_meV_per_magnetic_atom": -2.0}, {"order": "spins opposed in 2/3 of the Gd–Gd pairs at 4.09 Å, 1/3 at 7.09 Å and 1/3 at 7.97 Å", "energy_meV_per_magnetic_atom": -1.9}, {"order": "spins opposed in 2/3 of the Gd–Gd pairs at 4.09 Å, 2/3 at 7.09 Å and 2/3 at 7.97 Å", "energy_meV_per_magnetic_atom": -1.9}, {"order": "spins opposed in none of the Gd–Gd pairs at 4.09 Å, none at 7.09 Å and all at 7.97 Å", "energy_meV_per_magnetic_atom": 0.0}, {"order": "parallel spins", "energy_meV_per_magnetic_atom": 0}]}, "ground_state": {"method": "r²SCAN+rVV10", "program": "dft", "energy_above_hull_meV_per_atom": 0}, "notes_on_the_results": {"notes": ["By their coarse meshes of k-points, the list's energies can be several meV off.", "Spins are opposed in 2/3 of the Gd–Gd pairs at 4.09 Å. The spins form alternating (101) layers, 3.5 Å apart.", "This is the lowest state found from five collinear starts. The list's distances and energies, per Gd, are from rougher runs with fewer k-points, on the structure relaxed from parallel spins. With the full k-points, and relaxed only where that promised a gain, this state lies 1.9 meV per Gd below parallel spins. Relaxing this order promised next to no gain, so its structure is the one to which the parallel start relaxed."]}}